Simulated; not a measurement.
{"formula": "VO(SO4)", "space_group": "P4/n", "property": "quasiparticle band gap", "method": {"name": "G₀W₀ from r²SCAN, without phonons or spin–orbit coupling, but for the values that name the coupling", "program": "VASP 6.6.1", "known_error": "In our tests on 16 magnetic insulators of 3d metals, G₀W₀ from r²SCAN missed the measured gap, mostly an optical one, by 0.35 eV on average and by 1.1 at worst, and was usually too narrow. Our tests of G₀W₀ on magnets broadened the response by 0.4 eV, and not by 0.1 as here, and didn't use VASP's spectral method."}, "notes": ["The d orbitals of V are filled as in the ground state, but neither r²SCAN nor G₀W₀ has a U.", "The least direct gap is taken within one spin.", "Excitations within a partly filled d shell can absorb light far below this gap.", "VASP gives the quasiparticle levels, in the ground state's magnetic order, and our own scripts extrapolate them in k-points and basis and interpolate them between k-points.", "Coordinates of k are in the reciprocal axes of the conventional cell.", "The remaining notes are on the crystal's structure and ground state.", "A real form can lie above another if it is made at high pressure or temperature. DFT can also misrank two forms, as r²SCAN puts rutile above anatase, and hcp Co above bcc.", "r²SCAN+U+rVV10 can choose the wrong magnetic order, or give one to a crystal that really has none.", "A U can give moments to a compound with one d electron that really has none, as it does the metal SrVO₃, and VO₂, whose ions really pair."], "caution": "The crystal's structure or ground state is in some doubt; see the notes after the results.", "values": {"band_gap_eV": 3.65, "gap_type": "indirect", "valence_top_at": "Γ", "conduction_bottom_at": "M", "least_direct_gap_eV": 3.77, "least_direct_gap_at": "near k = (0.2, 0.27, 0)", "numerical_error_eV": 0.07, "band_gap_with_spin_orbit_eV": 3.64, "band_gap_in_r²SCAN_eV": 1.31, "distance_between_the_two_spins'_valence_tops_eV": 2.28, "distance_between_the_two_spins'_conduction_bottoms_eV": 0.54, "quasiparticle_weight_at_valence_top": 0.73, "quasiparticle_weight_at_conduction_bottom": 0.75}, "structure": {"origin_choice": 2, "cell": {"a": 6.233, "c": 3.955}, "sites": [["V", "2c", 0.25, 0.25, 0.1258], ["S", "2a", 0.25, 0.75, 0], ["O", "2c", 0.25, 0.25, 0.7216], ["O", "8g", 0.0626, 0.7042, 0.7832]], "relaxed_in": "r²SCAN+U+rVV10 (U = 1 eV on V)", "starting_structure": "a measured one from the Crystallography Open Database"}, "ground_state": {"method": "r²SCAN+U+rVV10", "program": "our DFT code", "energy_above_hull_meV_per_atom": 11, "band_gap_eV": 1.77, "magnetic_order": "ferromagnetic", "kind_of_order_is_decided_in_this_method": false}, "notes_on_the_results": {"notes": ["Both edges belong to the majority spin.", "The valence top of the majority spin lies 2.28 eV above the other spin's, and the conduction bottom of the majority spin lies 0.54 eV below the other spin's. The two bottoms lie 0.77 eV apart in r²SCAN+U+rVV10 and 0.68 eV apart in r²SCAN.", "By their charge within the atoms' spheres, the states at the top are 67% V d and 20% O p, and those at the bottom 65% V d and 15% O p. Those at the other spin's bottom are 69% V d and 10% O p. In these runs r²SCAN's own gap is 1.31 eV. The electrons' permittivity ε∞, in the RPA on r²SCAN's orbitals, is 3.4 on the finest mesh, and 3.6 on the one before. The quasiparticles' weights Z are 0.73 at the top and 0.75 at the bottom.", "Convergence: meshes of 4 and 16 k-points, with the screening and the empty bands cut off at 100 eV, put the two edge states 3.70 eV apart. Extrapolating the mesh changes that by 0.00 eV, and extrapolating the basis by −0.05 eV. These steps are numerical, and only their sum is G₀W₀'s gap. The basis's effect was found on a coarse mesh, with cutoffs of up to 360 eV, and carried to these states by a fit on their orbitals. The gap's numerical error is about ±0.07 eV, mostly from the basis. The error of the conduction bottoms' distance is about ±0.07 eV.", "With spin–orbit coupling and the spins along c, the gap is 3.64 eV and the two spins' conduction bottoms lie 0.54 eV apart. The shifts are those of like states in PBEsol+U, at the edges' k-points and others near them in energy. They are found in a fixed potential, so any reordering of the d orbitals is left out.", "The main G₀W₀ runs broaden the response by 0.1 eV, on 512 frequencies, and find the self-energy by VASP's spectral method, with their GW step on an unpatched build. Those for the basis's effect, of which only the differences are used, broaden it by 0.4 eV, on 128, with the same method and build. The numerical error has no term for either broadening, which can leave the gap too wide where the starting gap is narrow.", "The remaining notes are on the crystal's structure and ground state.", "The crystal lies 11 meV per atom above another structure of this formula, a measured one (COD 1557985) in space group Pnma.", "The magnetic order is undecided, since the lowest states are too close to rank with confidence.", "The gap depends on the order: in r²SCAN+U+rVV10 and on the same k-points, another state, with opposed spins and no net moment, has a gap that is 0.32 eV wider."]}, "run_times": {"this_property": ["Our DFT code, r²SCAN+U+rVV10 single point with band energies (14 atoms, 384 k-points, bands at 1 k-point, spin-polarised): 13 s on 16 vCPUs (Intel Xeon)."]}}